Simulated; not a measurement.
{"formula": "TlAgMnCl5", "space_group": "P-1", "property": "band gap", "method": {"name": "HSE06, without phonons or spin–orbit coupling, but for the values that name the coupling", "program": "dft", "known_error": "In our tests on 44 magnetic insulators of 3d metals, HSE06 missed the measured gap, mostly an edge of absorption, by 0.7 eV on average, and was usually too wide."}, "notes": ["Whether the gap is direct is judged in the zone of the magnetic cell, which is twice as large as the crystal's primitive cell and folds its bands.", "HSE06 can hold up moments and open a false gap in a compound that is really a metal, as many with one d electron or a mixed valence are.", "That is with the moments along c, and is only an estimate, since a magnet's band edges may be other states in the two methods.", "The remaining notes are on the crystal's structure and ground state.", "r²SCAN+U+rVV10 can choose the wrong magnetic order, or give one to a crystal that really has none."], "caution": "The crystal's structure or ground state is in some doubt; see the notes after the results.", "structure": {"cell": {"a": 6.976, "b": 7.419, "c": 9.111, "alpha": 101.29, "beta": 103.22, "gamma": 115.1}, "sites": [["Tl", "2i", 0.2148, 0.5854, 0.8186], ["Ag", "1a", 0, 0, 0], ["Ag", "1h", 0.5, 0.5, 0.5], ["Mn", "2i", 0.4888, 0.1552, 0.678], ["Cl", "2i", 0.1696, 0.8226, 0.1464], ["Cl", "2i", 0.1871, 0.2009, 0.5105], ["Cl", "2i", 0.3069, 0.0877, 0.8773], ["Cl", "2i", 0.3086, 0.7754, 0.5265], ["Cl", "2i", 0.3133, 0.4423, 0.2071]], "relaxed_in": "r²SCAN+U+rVV10 (U = 1.7 eV on Mn)", "starting_structure": "a calculated one from the Alexandria database"}, "values": {"band_gap_eV": 0.61, "gap_type": "indirect", "least_direct_gap_eV": 0.65, "band_gap_with_spin_orbit_eV": 0.6, "sizes_of_the_largest_moments_within_atomic_spheres_μB": {"Mn": 4.37, "Ag": 0.37, "Cl": 0.14}}, "ground_state": {"method": "r²SCAN+U+rVV10", "program": "dft", "energy_above_hull_meV_per_atom": 49, "band_gap_eV": 0.08, "band_gap_with_spin_orbit_eV": 0.08, "magnetic_order": "antiferromagnetic", "kind_of_order_is_decided_in_this_method": false}, "notes_on_the_results": {"notes": ["The gap with spin–orbit coupling is HSE06's, less the 0.01 eV that the coupling takes from the gap in r²SCAN+U+rVV10 on this structure.", "The coupling changes the ground state's gap by at most a third, and on average narrows its direct gaps by under a third of the least one, so the bands are taken not to be inverted by it.", "The remaining notes are on the crystal's structure and ground state.", "The crystal's relaxation began in space group C2/c with 16 atoms in the primitive cell, and didn't keep that symmetry.", "The magnetic order is undecided, since a start with parallel spins from this structure ends lower.", "Against the structure on which the magnetic orders were first compared, the lowest one's relaxation strains the crystal by up to 4.2% and shifts atoms by up to 1.20 Å.", "Relaxed from the crystal's structure, a start with parallel spins ends as low or lower, so the magnetic order is in doubt.", "The ground state's band edges weren't searched for again with spin–orbit coupling, so its gap with that may be too wide."]}, "run_times": {"this_property": ["HSE06 single point with band energies, 3 runs (32 atoms, 12 k-points, bands at 7 k-points, spin-polarised): 1.7 to 3.5 min each on 32 vCPUs (Intel Xeon), summing to 8.0 min.", "PBEsol+U single point, 2 runs (32 atoms, 4 k-points, spin-polarised): 26 to 29 s each on 4 vCPUs (Intel Xeon).", "PBEsol+U search for the lowest filling of the orbitals (32 atoms, 4 k-points, spin-polarised, light settings): 81 s on 4 vCPUs (Intel Xeon).", "Together these used 4.4 vCPU-hours."]}}